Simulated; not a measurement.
{"formula": "Na2ScPuTe4", "space_group": "P2/m", "property": "effective masses", "method": {"name": "r²SCAN+rVV10 without spin–orbit coupling or phonons, as the bare bands' conductivity masses, averaged over each edge's carriers at 300 K", "program": "The DFT code and BoltzTraP2 26.3.1", "known_error": "We have no test on magnets or on bands as narrow as its electrons', whose masses depend strongly on the functional, and whose real carriers often hop as small polarons."}, "notes": ["A carrier's mass is the harmonic mean over directions.", "The distance to the next band is the least at one k-point, among the states within 0.1 eV of the edge.", "The moments are held in their order, which a real crystal may have lost at 300 K. Another order, even of nearly the same energy, can halve or double a heavy mass.", "Values are capped at 50 mₑ. A heavier mass is only rough, and the interpolation's noise can make it far too light.", "In reality an actinide's 5f bands are much changed by spin–orbit coupling and by correlation, which are left out, so the figures for any edge that is made of them are only a rough guide.", "The remaining notes are on the crystal's structure and ground state.", "A partly filled 5f shell has several states in r²SCAN, and a calculation can end in one that is up to 0.1 eV per atom above the lowest, with another gap and another ranking of the magnetic orders.", "With moments on an open 5f shell, the gap in r²SCAN+rVV10 was typically one to two thirds of HSE06's in our tests, both without spin–orbit coupling, which may narrow them.", "r²SCAN+rVV10 can choose the wrong magnetic order, or give one to a crystal that really has none."], "caution": "Some of these results are doubtful; see the notes after them.", "values": {"electron_mass_mₑ": 8.7, "electron_masses_by_direction_mₑ": {"along b": 4.7, "along a": 8.5, "normal to the ab plane": "over 50"}, "electron_density_of_states_mass_mₑ": 11, "effective_density_of_conduction_states_at_300_K_per_cm3": 9.3e+20, "distance_to_the_next_conduction_band_of_its_spin_eV": 0.0, "hole_mass_mₑ": 0.51, "hole_masses_by_direction_mₑ": {"along a": 0.23, "along b": 0.78, "normal to the ab plane": 3.0}, "hole_density_of_states_mass_mₑ": 0.7, "effective_density_of_valence_states_at_300_K_per_cm3": 1.5e+19, "distance_to_the_next_valence_band_of_its_spin_eV": 0.2}, "structure": {"cell": {"a": 7.613, "b": 4.35, "c": 7.783, "beta": 108.73}, "sites": [["Na", "1a", 0, 0, 0], ["Na", "1e", 0.5, 0.5, 0], ["Sc", "1f", 0, 0.5, 0.5], ["Pu", "1g", 0.5, 0, 0.5], ["Te", "2m", 0.2278, 0, 0.7267], ["Te", "2n", 0.2393, 0.5, 0.2652]], "relaxed_in": "r²SCAN+rVV10", "starting_structure": "a calculated one from the Alexandria database"}, "ground_state": {"method": "r²SCAN+rVV10", "program": "dft", "energy_above_hull_meV_per_atom": 13, "magnetic_order": "antiferromagnetic"}, "notes_on_the_results": {"notes": ["Electrons: 4.74 mₑ along b, 8.49 along a and 67 normal to the ab plane, with a harmonic mean of 8.73. Their density-of-states mass, with all bands and valleys, is 11.1 mₑ. At the edge's own wavevector, the next band of its spin lies 0.16 eV higher. Among the states within 0.1 eV of the edge, that vertical distance falls to zero.", "HSE06 puts a band edge in another valley, so the masses may differ from these.", "The gap of these bands, 0.63 eV, is well under HSE06's, 1.53, so a light band's mass is probably too light.", "The magnetic cell is twice as large as the crystal's primitive cell. That folds the bands, so the next band can be the same one, brought from another wavevector.", "The remaining notes are on the crystal's structure and ground state.", "The ground state's moments on plutonium are the spins alone, without the orbital moments that spin–orbit coupling brings. The real moments on plutonium, and their order, may be quite different, or they may vanish."]}, "run_times": {"this_property": ["r²SCAN+rVV10 single point with band energies, 7 runs (16 atoms, 105 k-points, spin-polarised): from 9.1 min (bands at 37 k-points) to 20 min (bands at 320 k-points) on 16 vCPUs, summing to 1.7 h.", "BoltzTraP2, band interpolation and Boltzmann transport (16 atoms, 14 bands, 684 irreducible k-points): 36 s on 4 vCPUs (AMD EPYC).", "Together these used 27 vCPU-hours."]}}